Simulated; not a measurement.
{"formula": "Na2CaP4O12", "space_group": "P4/nbm", "property": "band gap under pressure", "method": {"name": "r²SCAN, from cells of slightly less and more volume with the shape and atoms relaxed, at 0 K", "program": "dft", "known_error": "In our tests of r²SCAN on nine mostly stiff crystals without moments, the gap's dE/d ln V was on average 1.0 eV from the measured one and its dE/dP 7 meV per GPa, though a soft crystal's error per GPa can be many times that."}, "notes": ["The remaining notes are on the crystal's structure and ground state.", "The gap in r²SCAN is typically 20 to 30% too narrow, by our tests."], "structure": {"origin_choice": 2, "cell": {"a": 9.645, "c": 4.95}, "sites": [["Na", "4e", 0, 0, 0], ["Ca", "2a", 0.25, 0.25, 0], ["P", "8l", 0.5319, 0.25, 0.5], ["O", "8m", 0.1369, 0.8631, 0.3712], ["O", "16n", 0.0436, 0.1889, 0.2672]], "relaxed_in": "r²SCAN", "starting_structure": "a measured one from the Crystallography Open Database"}, "values": {"gap_slope_with_pressure_meV_per_GPa": 48.4, "gap_slope_with_log_volume_eV": -3.31, "least_direct_gap_slope_with_log_volume_eV": -3.31, "hydrostatic_bulk_modulus_GPa": 68.4}, "ground_state": {"method": "r²SCAN", "program": "dft", "energy_above_hull_meV_per_atom": 0, "band_gap_eV": 6.35, "magnetic_order": "none"}, "notes_on_the_results": {"notes": ["With 2% less and more volume (steps of 0.02 in ln V), and the shape and atoms relaxed, the pressure changes by +1.44 and −1.30 GPa, which is a bulk modulus of 68.4 GPa. Each 1% of volume changes a by 0.30% and c by 0.41%.", "The r²SCAN gap changes by +66 meV when squeezed and by −66 meV when stretched, so dE/d ln V is −3.31 eV and dE/dP is 48.4 meV per GPa.", "The gap stays direct, so the least direct gap has nearly the same slope."]}, "run_times": {"this_property": ["r²SCAN relaxation in a fixed cell, 5 runs (38 atoms, 80 k-points): from 15 s (2 steps) to 31 s (5 steps) on 16 vCPUs (AMD EPYC), summing to 1.8 min.", "r²SCAN single point with band energies, 3 runs (38 atoms, 24 k-points, bands at 40 k-points): 14 to 17 s each on 16 vCPUs, summing to 48 s.", "Together these used 41 vCPU-minutes."]}}